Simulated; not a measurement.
{"formula": "VFeB", "space_group": "Pmma", "property": "electric field gradients and quadrupole couplings", "method": {"name": "r²SCAN", "program": "dft", "known_error": "In our tests on 74 crystals, none a known magnet or with a U, 83 quadrupole couplings lay typically 10% from the measured ones, but small ones can be far off, and in four salts with nearly degenerate d orbitals Fe's Mössbauer splittings were mostly 1.6 to 3 times too large."}, "notes": ["The gradients are for atoms at rest. Vzz is the tensor's principal value of largest size. A coupling is the size of eQVzz/h, for the isotope's tabulated quadrupole moment Q (Stone, IAEA, INDC(NDS)-0833, 2021). A site's number counts its element's sites in the structure's order.", "The gradients are those of the magnetic state, whose order, uneven filling of the orbitals or slight distortion can give a site a gradient or an asymmetry that the structure's symmetry forbids. Where it makes a site's atoms differ, the largest is given. An NQR line leaves out the hyperfine field of that order, which would split it.", "The remaining notes are on the crystal's structure and ground state.", "r²SCAN puts the magnetic metals Cr, Fe and Co too low in energy beside many of their compounds, so one that has been made can seem unstable, most of all where that element is among its competing phases.", "A non-collinear magnetic order, of which none was calculated, may be lower.", "r²SCAN can give a metal moments that are too large, or that the real one lacks, and can choose the wrong order."], "structure": {"cell": {"a": 9.907, "b": 2.981, "c": 5.78}, "sites": [["V", "2e", 0.25, 0, 0.146], ["V", "4i", 0.045, 0, 0.7687], ["Fe", "2f", 0.25, 0.5, 0.8019], ["Fe", "4j", 0.1234, 0.5, 0.4249], ["B", "2e", 0.25, 0, 0.5515], ["B", "4j", 0.086, 0.5, 0.0522]], "relaxed_in": "r²SCAN", "starting_structure": "a calculated one from the Alexandria database"}, "values": {"sites": {"V1": {"Vzz_1e21_V_per_m2": 0.94, "asymmetry": 0.77, "isotope": "51V", "quadrupole_coupling_size_MHz": 1.18, "highest_NQR_line_MHz": 0.236}, "V2": {"Vzz_1e21_V_per_m2": 1.63, "asymmetry": 0.3, "isotope": "51V", "quadrupole_coupling_size_MHz": 2.04, "highest_NQR_line_MHz": 0.434}, "Fe1": {"Vzz_1e21_V_per_m2": -0.98, "asymmetry": 0.21}, "Fe2": {"Vzz_1e21_V_per_m2": -1.36, "asymmetry": 0.45}, "B1": {"Vzz_1e21_V_per_m2": -0.11, "asymmetry": 0.44, "Vzz_axis": "along b", "isotope": "11B", "quadrupole_coupling_size_MHz": 0.112, "highest_NQR_line_MHz": 0.058}, "B2": {"Vzz_1e21_V_per_m2": -0.23, "asymmetry": 0.03, "Vzz_axis": "at 82° to its shortest bond (to B)", "isotope": "11B", "quadrupole_coupling_size_MHz": 0.223, "highest_NQR_line_MHz": 0.111}}}, "ground_state": {"method": "r²SCAN", "program": "dft", "energy_above_hull_meV_per_atom": 115, "magnetic_order": "antiferromagnetic"}, "notes_on_the_results": {"notes": ["By Löwdin's projections, B1's p orbital along the axis of Vzz holds 0.96 electrons, and the two across it 1.00 each on average; B2's p orbital along the axis of Vzz holds 1.01 electrons, and the two across it 0.92 each on average. These counts move charge from anions to cations, so they compare only between sites with like neighbours, and to about 0.03 electron. In our tests an imbalance of under 0.2 electron followed the gradient poorly.", "At V1, V2, Fe1 and Fe2, a coarser mesh of k-points may change the gradient by up to a quarter, or by 0.04 × 10²¹ V/m² where it is small."]}, "run_times": {"this_property": ["r²SCAN single point with electric field gradients, 2 runs (18 atoms, spin-polarised): 2.4 min (520 k-points) and 3.5 min (1,120 k-points) on 16 vCPUs (Intel Xeon).", "r²SCAN single point (18 atoms, 520 k-points, spin-polarised): 2.1 min on 16 vCPUs (Intel Xeon).", "Together these used 2.1 vCPU-hours."]}}